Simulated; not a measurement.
{"formula": "Sr2YMn3O8", "space_group": "P4/mmm", "property": "magnetic ground state among collinear orders", "method": {"name": "r²SCAN+U (U = 1.7 eV on Mn)", "program": "dft", "known_error": "On oxides and halides with a U in our tests, it told rightly whether a magnet has a net moment or is an antiferromagnet in 158 of 184, missed measured ordered moments by 0.3 μB on average, and gave an order to 10 of 11 that really have none. Its competing phases and elements may have used one too. Put on one zero, their energies agreed within 0.13 meV per atom in nine of ten, but about one magnetic run in fifty ended in another state."}, "notes": ["The moments are spins alone, and a site's is that within a sphere whose radius is about 0.4 of its atom's shortest bond.", "A label such as Mn1 counts that element's sites, in the structure's order."], "caution": "Some of these results are doubtful; see the notes after them.", "structure": {"cell": {"a": 3.859, "c": 11.488}, "sites": [["Sr", "2g", 0, 0, 0.3439], ["Y", "1a", 0, 0, 0], ["Mn", "1d", 0.5, 0.5, 0.5], ["Mn", "2h", 0.5, 0.5, 0.158], ["O", "2e", 0, 0.5, 0.5], ["O", "2h", 0.5, 0.5, 0.3298], ["O", "4i", 0, 0.5, 0.1223]], "relaxed_in": "r²SCAN+U (U = 1.7 eV on Mn)", "starting_structure": "a guess, made by putting other elements into a known structure and scaling its cell"}, "values": {"magnetic_order": "antiferromagnetic", "kind_of_order_is_decided_in_this_method": false, "net_moment_μB_per_formula_unit": 0.0, "site_moments_μB": {"Mn1": [3.06, -3.06], "Mn2": [3.55, -3.55], "O2": [0.06, -0.06]}, "list_of_orders": [{"order": "the ground state's order (spins opposed in all of the Mn2–Mn2 pairs at 3.67 Å, none of the Mn1–Mn1 pairs at 3.86 Å, none of the Mn2–Mn2 pairs at 3.86 Å and none of the Mn1–Mn2 pairs at 3.93 Å)", "energy_meV_per_magnetic_atom": -8.9}, {"order": "parallel spins", "energy_meV_per_magnetic_atom": 0}, {"order": "spins opposed in all of the Mn2–Mn2 pairs at 3.67 Å, none of the Mn1–Mn1 pairs at 3.86 Å, none of the Mn2–Mn2 pairs at 3.86 Å and half of the Mn1–Mn2 pairs at 3.93 Å", "energy_meV_per_magnetic_atom": 3.9}, {"order": "spins opposed in none of the Mn2–Mn2 pairs at 3.67 Å, all of the Mn1–Mn1 pairs at 3.86 Å, all of the Mn2–Mn2 pairs at 3.86 Å and all of the Mn1–Mn2 pairs at 3.93 Å", "energy_meV_per_magnetic_atom": 229}]}, "ground_state": {"method": "r²SCAN+U", "program": "dft", "energy_above_hull_meV_per_atom": 16}, "notes_on_the_results": {"notes": ["By their coarse meshes of k-points, the list's energies can be several meV off.", "Spins are opposed in all of the Mn2–Mn2 pairs at 3.63 Å and in none of the Mn1–Mn1 pairs at 3.86 Å. The spins form (001) layers 3.6 to 3.9 Å apart, three up and three down. The pairs that O bridges at over 140° are Mn–O–Mn at 3.86 Å (156 to 180°) and 3.93 Å (180°), all parallel.", "This is the lowest state found from 18 collinear starts. The list's distances and energies, per Mn, are from rougher runs with fewer k-points, on the structure relaxed from parallel spins. With the two compared states relaxed and with the full k-points, this state lies 17.0 meV per Mn below parallel spins. The list leaves out further states, from +29 up.", "The Mn ions lie on a symmetry axis and, by a rough count from the net moment, may have their d level partly filled, and no run started from a Jahn–Teller distortion that alternates from ion to ion. So r²SCAN+U could have missed a gap that needs such a distortion, or an order of the orbitals or charges.", "The electrons with a U may settle in several states, and this is the lowest that a search found in this cell.", "The crystal comes out as a metal with its U, which suits insulators: a U favours moments, and an order of charges or orbitals that would open a gap can be missed."]}}